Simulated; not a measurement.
{"material": "amorphous Lu₀.₆Hf₀.₄O₁.₂₄N₀.₃₁ on Ge₇Sn", "family": "amorphous insulators on silicon, germanium and other cubic channels", "design": {"channel": "Ge7Sn", "host": "Lu", "guest": "Hf", "share": 0.4, "nitrogen": 0.2}, "what": "one cell of amorphous Lu₀.₆Hf₀.₄O₁.₂₄N₀.₃₁", "formula": "Hf16Lu24N12O50", "method": "Quenched from the melt with the learned potential PET-MAD, which also gave the vibrations, and relaxed with its cell in r²SCAN (our DFT code). The gap with vibrations is from one snapshot, so its difference from the gap at rest is noisy. A gap is at Γ. It passes over one filled level for every 20 anions, and up to as many empty ones that are spread over fewer than ten atoms. The optical permittivity is from r²SCAN in VASP.", "check_against_measurements": {"summary": "This method failed its check, against internal photoemission from one group on 12 channels and photoemission from seven groups on silicon. Between channels, a change in the insulator's conduction edge over the channel's valence edge was 0.68 eV off (root mean square), where 0.5 was allowed and predicting no change gives 0.70. A change of insulator was 0.69 eV off for electrons, against 0.64, and 0.87 for holes, against 0.92. Without silica, both were about twice as far off as predicting no change. Against internal photoemission, the conduction edges of insulators other than silica lay 0.5 eV too low on silicon, on average, and 0.5 eV too high on germanium. Barriers for holes were 0.7 eV too high on average, and Al₂O₃'s and HfO₂'s on silicon 0.9 to 2.3 eV too high. Nine of the alloy channels weren't compared, SiGe among them. The channel's gap, which the barrier for electrons subtracts, is unchecked, as are the density, the permittivity and the bonds.", "properties": {}}, "caveats": ["By our own rule, a cell is partly crystallised if its cations' strongest Bragg peak is over half a perfect crystal's. Glassy ones have 0.15 to 0.4 of it, and some lie between.", "The hybrid's gaps of these glasses can miss those of real films by about 2 eV either way. Silica's is 9.9 eV against a measured 8.9 (Afanas'ev and Stesmans, 2000)."], "quench_ps": 13.8, "partly_crystallised": false, "density_g_cm3": 9.513, "optical_permittivity_zz": 4.38, "gap_ev": {"r2scan": 3.209, "hse06": 4.084, "dielectric_dependent_pbe0": 4.639, "dielectric_dependent_pbe0_with_vibrations": 4.364}, "cations": {"Hf": {"anions_around": 5.562, "median_bond_angstrom": 2.097}, "Lu": {"anions_around": 6.375, "median_bond_angstrom": 2.265}}, "largest_force_left_ev_angstrom": 0.06, "structure_from_learned_potential": {"lattice_angstrom": [[11.206, 0.0, 0.0], [0.0, 11.206, 0.0], [0.0, 0.0, 11.206]], "sites_fractional": [["O", 0.599, 0.7424, 0.1759], ["Hf", 0.5009, 0.6196, 0.2767], ["Lu", 0.4814, 0.8207, 0.564], ["O", 0.146, 0.5391, 0.2431], ["Hf", 0.6821, 0.5507, 0.5269], ["O", 0.7518, 0.3188, 0.3388], ["O", 0.2488, 0.1234, 0.0769], ["Hf", 0.998, 0.4717, 0.1325], ["O", 0.3486, 0.6761, 0.6102], ["O", 0.5412, 0.438, 0.5487], ["Lu", 0.1752, 0.7288, 0.1566], ["O", 0.6012, 0.6742, 0.6454], ["O", 0.8481, 0.6376, 0.5739], ["O", 0.3017, 0.0237, 0.8634], ["Lu", 0.9598, 0.475, 0.6417], ["Lu", 0.3073, 0.4671, 0.1723], ["O", 0.0705, 0.1552, 0.8027], ["N", 0.8613, 0.913, 0.6176], ["Lu", 0.4944, 0.0679, 0.4436], ["N", 0.8768, 0.5702, 0.2192], ["O", 0.2938, 0.8592, 0.049], ["Hf", 0.7754, 0.7098, 0.2466], ["O", 0.6639, 0.3324, 0.8833], ["Lu", 0.9202, 0.9818, 0.1861], ["N", 0.9121, 0.3792, 0.8037], ["O", 0.5005, 0.4724, 0.793], ["O", 0.1524, 0.7874, 0.3394], ["O", 0.8205, 0.798, 0.0917], ["O", 0.0858, 0.0575, 0.2858], ["O", 0.2559, 0.3218, 0.5058], ["Lu", 0.9613, 0.7516, 0.9608], ["Lu", 0.1207, 0.4084, 0.3974], ["Lu", 0.1979, 0.9728, 0.427], ["N", 0.0717, 0.6019, 0.008], ["O", 0.6222, 0.263, 0.1261], ["O", 0.4378, 0.7616, 0.3833], ["O", 0.2711, 0.2926, 0.2447], ["Lu", 0.4148, 0.1707, 0.1687], ["O", 0.6951, 0.8684, 0.8397], ["Hf", 0.1693, 0.4973, 0.8935], ["Lu", 0.4772, 0.8944, 0.2127], ["O", 0.369, 0.5076, 0.3739], ["O", 0.5029, 0.4668, 0.1768], ["O", 0.4093, 0.8564, 0.747], ["O", 0.0935, 0.5757, 0.496], ["Lu", 0.6115, 0.3049, 0.6927], ["Hf", 0.9462, 0.2403, 0.9163], ["O", 0.36, 0.974, 0.5401], ["Lu", 0.7696, 0.7603, 0.7058], ["Lu", 0.7191, 0.4342, 0.1918], ["Hf", 0.4452, 0.6324, 0.7675], ["O", 0.0482, 0.8627, 0.0916], ["Lu", 0.5173, 0.4165, 0.98], ["Lu", 0.6689, 0.7397, 0.9837], ["N", 0.8366, 0.0982, 0.3804], ["Hf", 0.7005, 0.1507, 0.2594], ["O", 0.6164, 0.9904, 0.3145], ["O", 0.0737, 0.8647, 0.8371], ["Lu", 0.0292, 0.9819, 0.6804], ["Lu", 0.2629, 0.6605, 0.4385], ["N", 0.5205, 0.0001, 0.0488], ["N", 0.6157, 0.9563, 0.5637], ["O", 0.6666, 0.5452, 0.0234], ["N", 0.1219, 0.8439, 0.5744], ["Lu", 0.1484, 0.9834, 0.9816], ["Hf", 0.1458, 0.2567, 0.6455], ["O", 0.8198, 0.6518, 0.8607], ["O", 0.8056, 0.1303, 0.8768], ["Hf", 0.7686, 0.9545, 0.4628], ["O", 0.0126, 0.1105, 0.0568], ["Lu", 0.2747, 0.2336, 0.9205], ["Hf", 0.4247, 0.3443, 0.4528], ["Lu", 0.9952, 0.7421, 0.4745], ["Hf", 0.4212, 0.9003, 0.934], ["Hf", 0.6481, 0.1429, 0.9865], ["Hf", 0.7922, 0.462, 0.9081], ["O", 0.3174, 0.4385, 0.9792], ["O", 0.0236, 0.3302, 0.2519], ["N", 0.8627, 0.3768, 0.0483], ["O", 0.1109, 0.3352, 0.9984], ["Hf", 0.1178, 0.194, 0.1825], ["O", 0.5656, 0.1202, 0.7986], ["N", 0.6666, 0.5916, 0.3544], ["Lu", 0.4021, 0.0769, 0.7041], ["N", 0.0039, 0.3232, 0.5306], ["N", 0.767, 0.0765, 0.116], ["O", 0.772, 0.4103, 0.5849], ["O", 0.2708, 0.6332, 0.8266], ["Hf", 0.8403, 0.257, 0.4826], ["O", 0.1349, 0.4297, 0.7321], ["O", 0.7439, 0.1832, 0.6134], ["O", 0.3644, 0.0213, 0.2987], ["O", 0.3498, 0.6603, 0.181], ["Lu", 0.2247, 0.7897, 0.724], ["O", 0.8574, 0.8312, 0.3521], ["O", 0.4911, 0.7221, 0.9175], ["Lu", 0.7188, 0.0304, 0.7306], ["O", 0.1329, 0.095, 0.5672], ["O", 0.478, 0.2108, 0.5739], ["O", 0.4486, 0.2372, 0.9881], ["O", 0.3015, 0.2335, 0.7362], ["O", 0.5048, 0.2295, 0.3369]]}, "structure_after_r2scan": {"lattice_angstrom": [[11.537, -0.53, 0.126], [-0.53, 11.071, -0.012], [0.126, -0.012, 10.99]], "sites_fractional": [["O", 0.6155, 0.7693, 0.2076], ["Hf", 0.5183, 0.6297, 0.2884], ["Lu", 0.4854, 0.7888, 0.5863], ["O", 0.1617, 0.5309, 0.2409], ["Hf", 0.7108, 0.5479, 0.5107], ["O", 0.7528, 0.3034, 0.3328], ["O", 0.2569, 0.1455, 0.0533], ["Hf", 0.9857, 0.4675, 0.1726], ["O", 0.3191, 0.6456, 0.5875], ["O", 0.5667, 0.4379, 0.5618], ["Lu", 0.1725, 0.7202, 0.1461], ["O", 0.6369, 0.685, 0.5958], ["O", 0.8672, 0.6416, 0.5709], ["O", 0.3167, 0.9337, 0.8341], ["Lu", 0.9691, 0.4871, 0.6333], ["Lu", 0.3224, 0.4749, 0.1544], ["O", 0.0234, 0.1614, 0.7798], ["N", 0.8409, 0.9284, 0.6117], ["Lu", 0.4847, 0.0615, 0.4556], ["N", 0.9121, 0.5792, 0.2844], ["O", 0.3007, 0.851, 0.0621], ["Hf", 0.7912, 0.6809, 0.2261], ["O", 0.6716, 0.4243, 0.8576], ["Lu", 0.9305, 0.9695, 0.1798], ["N", 0.9546, 0.4136, 0.8291], ["O", 0.4338, 0.443, 0.794], ["O", 0.1606, 0.7865, 0.3243], ["O", 0.8479, 0.804, 0.0872], ["O", 0.0919, 0.056, 0.2725], ["O", 0.2657, 0.3288, 0.528], ["Lu", 0.9733, 0.7628, 0.9478], ["Lu", 0.1413, 0.3924, 0.4016], ["Lu", 0.1924, 0.9713, 0.4175], ["N", 0.0287, 0.6005, 0.0325], ["O", 0.6054, 0.2232, 0.1249], ["O", 0.4475, 0.7656, 0.3965], ["O", 0.263, 0.2993, 0.2475], ["Lu", 0.4057, 0.1953, 0.1764], ["O", 0.7109, 0.8796, 0.8371], ["Hf", 0.1045, 0.499, 0.9048], ["Lu", 0.4507, 0.8806, 0.2168], ["O", 0.3837, 0.5017, 0.3719], ["O", 0.5158, 0.5034, 0.1568], ["O", 0.4047, 0.7355, 0.7708], ["O", 0.0989, 0.5642, 0.4867], ["Lu", 0.627, 0.3096, 0.6948], ["Hf", 0.9381, 0.2374, 0.9253], ["O", 0.3521, 0.9462, 0.5719], ["Lu", 0.7761, 0.7584, 0.705], ["Lu", 0.687, 0.4086, 0.1924], ["Hf", 0.3209, 0.5609, 0.7497], ["O", 0.0725, 0.8691, 0.0827], ["Lu", 0.5308, 0.507, 0.9552], ["Lu", 0.6773, 0.836, 0.0234], ["N", 0.8364, 0.0855, 0.3735], ["Hf", 0.7143, 0.1291, 0.2518], ["O", 0.5976, 0.0025, 0.3133], ["O", 0.076, 0.8877, 0.822], ["Lu", 0.0167, 0.9808, 0.6639], ["Lu", 0.2686, 0.6546, 0.4033], ["N", 0.5278, 0.9591, 0.0219], ["N", 0.6021, 0.9551, 0.5652], ["O", 0.7327, 0.5722, 0.0734], ["N", 0.0989, 0.8458, 0.5564], ["Lu", 0.1835, 0.9845, 0.9656], ["Hf", 0.14, 0.2471, 0.6543], ["O", 0.8499, 0.6559, 0.8414], ["O", 0.7868, 0.1601, 0.8711], ["Hf", 0.7562, 0.9357, 0.4545], ["O", 0.0087, 0.1133, 0.0447], ["Lu", 0.2886, 0.3096, 0.9083], ["Hf", 0.4318, 0.3533, 0.474], ["Lu", 0.9976, 0.7177, 0.4373], ["Hf", 0.4207, 0.8284, 0.9348], ["Hf", 0.6451, 0.1126, 0.9871], ["Hf", 0.8215, 0.4901, 0.9309], ["O", 0.2886, 0.5329, 0.9587], ["O", 0.0227, 0.3126, 0.2675], ["N", 0.8552, 0.3653, 0.0675], ["O", 0.1186, 0.3436, 0.0146], ["Hf", 0.1205, 0.2012, 0.1677], ["O", 0.5652, 0.139, 0.8107], ["N", 0.6707, 0.5651, 0.3364], ["Lu", 0.4016, 0.0769, 0.7237], ["N", 0.0131, 0.3177, 0.5441], ["N", 0.7611, 0.0389, 0.1018], ["O", 0.7969, 0.4116, 0.5759], ["O", 0.156, 0.6366, 0.7848], ["Hf", 0.8507, 0.2537, 0.4749], ["O", 0.1972, 0.4064, 0.7594], ["O", 0.7405, 0.1904, 0.604], ["O", 0.36, 0.0196, 0.3028], ["O", 0.3571, 0.6765, 0.2029], ["Lu", 0.2164, 0.8086, 0.6956], ["O", 0.8504, 0.8225, 0.3426], ["O", 0.5328, 0.7021, 0.9667], ["Lu", 0.7119, 0.0329, 0.7162], ["O", 0.1391, 0.097, 0.5555], ["O", 0.4725, 0.2104, 0.5894], ["O", 0.4176, 0.3403, 0.0365], ["O", 0.2663, 0.174, 0.7763], ["O", 0.4873, 0.2472, 0.3471]]}, "run_times": ["r²SCAN and HSE06 on the channel's crystal in our DFT code (8 atoms): 55 s on 16 vCPUs (Intel Xeon).", "melt, quench and vibrations of the glass with PET-MAD, 6 runs (102 atoms): 1,607 to 2,399 s each on 4 vCPUs (AMD EPYC).", "r²SCAN relaxation of the glass in our DFT code, 6 runs (102 atoms): 269 to 1,054 s each on 16 vCPUs (AMD EPYC).", "levels of the glass in our DFT code, once with HSE06 and twice with dielectric-dependent PBE0, 6 runs (102 atoms): 591 to 1,248 s each on 16 vCPUs (AMD EPYC, Intel Xeon).", "melt and quench of the insulator on the channel with PET-MAD, 10 runs (235 atoms): 944 to 1,644 s each on 16 vCPUs (AMD EPYC).", "r²SCAN relaxation of the stack in our DFT code, 10 runs (235 atoms): 434 to 1,047 s each on 16 vCPUs (AMD EPYC, Intel Xeon)."]}